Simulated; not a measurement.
{"series": "Core levels of the products of the adsorption of fluorinating gases on fluorinated monoclinic HfO₂(001), with 7.6 bridging F per nm²", "what_changes": "the gas", "about": "These values are gathered from the members' own records, and the series may have further members that aren't given here. A pair of members is compared in the methods that have both. The methods disagree on it if two put it in opposite orders, each by more than any stated margin, and it's otherwise too close to tell if one is within that margin. Signs are counted likewise. A percentage is null where the mean size is within the margin. Agreement between methods doesn't show that they're right.", "quantities": [{"quantity": "F 1s binding energy from the clean face's vacuum level, in eV", "methods_and_checks": ["Plane-wave PAW DFT in VASP 6.6.1, as the difference of total energies with and without a core hole, corrected on a surface for the hole's periodic images. Each functional takes the same structure, which r²SCAN+rVV10 in our DFT code relaxed, mostly from a learned potential's proposal. Each element's binding energies are tied to one measured line, so the functionals' agreement on their size shows little, and it's their changes between members that test them. The runs have a frozen core, and on our test molecules r²SCAN's 2p shifts of Al, Si, P and S were on average 6 to 7% larger than all-electron PySCF's, by up to 0.6 eV, and some metals' were off by as large a share or more. A small shift whose initial- and final-state parts nearly cancel can be off by a larger one. A member with unlike atoms of an element gives the sort that its note names. Unless the quantity names an element, that atom can be of another element from one member to the next, as the one that binds comes first. Outside metals each face has its own zero, its vacuum level, so a change of binding energy between faces includes that of their potentials, and spectra wouldn't show it as it stands. Members can differ in their site and coverage, and their own records have the known errors."], "members": [{"member": "HF", "note": "1s of F, bonded to Hf of the surface; its sort is unchecked against measurements", "r²SCAN": 689.85, "HSE06": 689.81, "PBEsol": 689.87}, {"member": "F2", "note": "1s of F, bonded to 3 Hf of the surface; its sort is unchecked against measurements", "r²SCAN": 691.54, "HSE06": 691.49, "PBEsol": 691.42}, {"member": "NF3", "note": "1s of F, bonded to 2 Hf of the surface; its sort is unchecked against measurements", "r²SCAN": 692.01, "HSE06": 692.02, "PBEsol": 691.9}, {"member": "ClF3", "note": "1s of F, bonded to Hf of the surface; its sort is unchecked against measurements", "r²SCAN": 689.89, "HSE06": 689.84, "PBEsol": 689.93}], "agreement": {"margin": 0.1, "all methods": {"on_each_member's_sign": {"agree": 4, "disagree": 0}, "on_each_pair's_order": {"agree": 5, "disagree": 0, "too_close_to_tell": 1}}, "HSE06 against r²SCAN": {"on_each_member's_sign": {"agree": 4, "disagree": 0}, "on_each_pair's_order": {"agree": 5, "disagree": 0, "too_close_to_tell": 1}, "mean_difference": -0.0325, "mean_absolute_difference_as_percent_of_the_mean_size": 0.0, "mean_absolute_difference_in_changes_between_members_as_percent_of_their_mean_size": 2.3}, "PBEsol against r²SCAN": {"on_each_member's_sign": {"agree": 4, "disagree": 0}, "on_each_pair's_order": {"agree": 5, "disagree": 0, "too_close_to_tell": 1}, "mean_difference": -0.0425, "mean_absolute_difference_as_percent_of_the_mean_size": 0.0, "mean_absolute_difference_in_changes_between_members_as_percent_of_their_mean_size": 7.5}}}, {"quantity": "shift of the named atom's line from the free molecule's, in eV", "methods_and_checks": ["Plane-wave PAW DFT in VASP 6.6.1, as the difference of total energies with and without a core hole, corrected on a surface for the hole's periodic images. Each functional takes the same structure, which r²SCAN+rVV10 in our DFT code relaxed, mostly from a learned potential's proposal. Each element's binding energies are tied to one measured line, so the functionals' agreement on their size shows little, and it's their changes between members that test them. The runs have a frozen core, and on our test molecules r²SCAN's 2p shifts of Al, Si, P and S were on average 6 to 7% larger than all-electron PySCF's, by up to 0.6 eV, and some metals' were off by as large a share or more. A small shift whose initial- and final-state parts nearly cancel can be off by a larger one. A member with unlike atoms of an element gives the sort that its note names. Unless the quantity names an element, that atom can be of another element from one member to the next, as the one that binds comes first. Outside metals each face has its own zero, its vacuum level, so a change of binding energy between faces includes that of their potentials, and spectra wouldn't show it as it stands. Members can differ in their site and coverage, and their own records have the known errors."], "members": [{"member": "HF", "note": "1s of F, bonded to Hf of the surface; counted from free HF's F bonded to H; its sort is unchecked against measurements", "r²SCAN": -4.46, "HSE06": -4.5, "PBEsol": -4.44}, {"member": "F2", "note": "1s of F, bonded to 3 Hf of the surface; counted from free F2's F bonded to F; its sort is unchecked against measurements", "r²SCAN": -5.21, "HSE06": -5.25, "PBEsol": -5.42}, {"member": "NF3", "note": "1s of F, bonded to 2 Hf of the surface; counted from free NF3's F bonded to N; its sort is unchecked against measurements", "r²SCAN": -2.79, "HSE06": -2.83, "PBEsol": -2.88}, {"member": "ClF3", "note": "2p3/2 of Cl in ClF2, bonded to 2 F, and to O of the surface; counted from free ClF3's Cl bonded to 3 F; its own record has a doubt; its sort is unchecked against measurements. Its energy was slow to settle, probably as electrons drifted into a level that the hole pulls down, so every functional's value may include some or all of that transfer. Its values, but for PBEsol's, are from a second start, which stops sooner, with less transfer of electrons, and where a transfer is real the first may be the better.", "HSE06": -2.4, "PBEsol": -2.66}]}, {"quantity": "shift from the substrate's own line, of a surface atom that the species has changed, in eV", "methods_and_checks": ["Plane-wave PAW DFT in VASP 6.6.1, as the difference of total energies with and without a core hole, corrected on a surface for the hole's periodic images. Each functional takes the same structure, which r²SCAN+rVV10 in our DFT code relaxed, mostly from a learned potential's proposal. Each element's binding energies are tied to one measured line, so the functionals' agreement on their size shows little, and it's their changes between members that test them. The runs have a frozen core, and on our test molecules r²SCAN's 2p shifts of Al, Si, P and S were on average 6 to 7% larger than all-electron PySCF's, by up to 0.6 eV, and some metals' were off by as large a share or more. A small shift whose initial- and final-state parts nearly cancel can be off by a larger one. A member with unlike atoms of an element gives the sort that its note names. Unless the quantity names an element, that atom can be of another element from one member to the next, as the one that binds comes first. Outside metals each face has its own zero, its vacuum level, so a change of binding energy between faces includes that of their potentials, and spectra wouldn't show it as it stands. Members can differ in their site and coverage, and their own records have the known errors."], "members": [{"member": "HF", "note": "4f7/2 of surface Hf bonded to 4 O and 2 F, and to F of the species; its sort is unchecked against measurements", "r²SCAN": 0.5, "HSE06": 0.53, "PBEsol": 0.47}, {"member": "F2", "note": "4f7/2 of surface Hf bonded to 2 F and 3 O, and to 2 F of the species; its sort is unchecked against measurements", "r²SCAN": 0.78, "HSE06": 0.82, "PBEsol": 0.73}, {"member": "NF3", "note": "4f7/2 of surface Hf bonded to 4 O and 2 F, and to F of the species; the mean of 1 at 0.04 and 1 at 1.00 in r²SCAN; its sort is unchecked against measurements", "r²SCAN": 0.52, "HSE06": 0.56, "PBEsol": 0.5}, {"member": "ClF3", "note": "4f7/2 of surface Hf bonded to 4 O and 2 F, and to F of the species; its sort is unchecked against measurements", "r²SCAN": 0.39, "HSE06": 0.41, "PBEsol": 0.37}], "agreement": {"margin": 0.1, "all methods": {"on_each_member's_sign": {"agree": 4, "disagree": 0}, "on_each_pair's_order": {"agree": 4, "disagree": 0, "too_close_to_tell": 2}}, "HSE06 against r²SCAN": {"on_each_member's_sign": {"agree": 4, "disagree": 0}, "on_each_pair's_order": {"agree": 5, "disagree": 0, "too_close_to_tell": 1}, "mean_difference": 0.0325, "mean_absolute_difference_as_percent_of_the_mean_size": 5.9, "mean_absolute_difference_in_changes_between_members_as_percent_of_their_mean_size": 5.9}, "PBEsol against r²SCAN": {"on_each_member's_sign": {"agree": 4, "disagree": 0}, "on_each_pair's_order": {"agree": 4, "disagree": 0, "too_close_to_tell": 2}, "mean_difference": -0.03, "mean_absolute_difference_as_percent_of_the_mean_size": 5.5, "mean_absolute_difference_in_changes_between_members_as_percent_of_their_mean_size": 8.4}}}]}